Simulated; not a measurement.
{"formula": "MnFeP", "space_group": "Pnma", "property": "surface energy and work function", "of": {"face": "(1 0 1)", "termination": "MnP, with Mn at 0.17 Å beneath it as cut"}, "method": {"name": "r²SCAN on a slab", "program": "dft", "known_error": "In our r²SCAN tests on four faces of Fe and Ni, work functions were 0.25 to 1.0 eV too low, and Fe's mean surface energy matched measurement; other magnets' are untested."}, "notes": ["The slab was started in the crystal's magnetic order, and no other was tried at the face.", "The surface stress is rough: in our test on one face of a metal, it went from 0.8 to 1.9 N/m with the mesh and the thickness.", "The moments are sizes, for each element's outermost atoms, however deep those lie. Each is within a sphere whose radius is about 0.4 of its atom's shortest bond, so a change in that bond at the face changes the value by that alone.", "The cut breaks 19.0 Mn–Fe (2.66 to 2.72 Å), 19.0 Mn–P (2.53 to 2.54 Å), 15.8 Mn–Mn (2.95 to 3.09 Å) and 6.3 Fe–P (2.20 Å) bonds per nm², for the two new faces together.", "The slab is bare and stoichiometric. A learned potential (PET-OMat) chose its cut and starting positions, from which r²SCAN relaxed it. A reconstruction may have been missed, and no other thickness was tried.", "The remaining notes are on the crystal's structure and ground state.", "A real form can lie above another if it is made at high pressure or temperature. DFT can also misrank two forms, as r²SCAN puts rutile above anatase, and hcp Co above bcc.", "r²SCAN puts the magnetic metals Cr, Fe and Co too low in energy beside many of their compounds, so one that has been made can seem unstable, most of all where that element is among its competing phases.", "r²SCAN can give a metal moments that are too large, or that the real one lacks, and can choose the wrong order.", "r²SCAN's large moments on Mn made several metals' volumes over 5% too large in our tests."], "values": {"surface_energy_J_per_m2": 1.66, "work_function_eV": 4.16, "tensile_surface_stress_averaged_over_directions_N_per_m": 0.9, "outer_atoms_move_out_from_slab_middle_A": {"Mn": -0.09, "P": 0.04}, "moment_within_spheres_of_topmost_atoms_μB": {"Mn": 3.65, "Fe": 2.21}, "their_moment_within_spheres_in_the_crystal_μB": {"Mn": 3.33, "Fe": 0.77}}, "structure": {"cell": {"a": 5.876, "b": 3.57, "c": 6.626}, "sites": [["Mn", "4c", 0.0189, 0.25, 0.1769], ["Fe", "4c", 0.1553, 0.25, 0.5627], ["P", "4c", 0.2819, 0.25, 0.8754]], "relaxed_in": "r²SCAN", "starting_structure": "a calculated one from the Materials Project", "slab": {"atoms": 36, "thickness_A": 13.2, "surface_cell": {"a": 3.57, "b": 8.86, "gamma": 90.0}}}, "ground_state": {"method": "r²SCAN", "program": "dft", "energy_above_hull_meV_per_atom": 36, "magnetic_order": "ferromagnetic"}, "notes_on_the_results": {"notes": ["The remaining notes are on the crystal's structure and ground state.", "The crystal lies 36 meV per atom above another structure of this formula, one built by analogy with a form of MnNiP, in space group P-62m."]}, "run_times": {"this_property": ["The learned potential PET-OMat, first guess at the structure, which DFT may not use (12 atoms): 13 s on 4 vCPUs (AMD EPYC).", "The learned potential PET-OMat, screening and relaxations of candidate slabs, 4 runs (at most 96 atoms): from 35 s (1 face) to 2.9 min (13 faces) on 16 vCPUs, summing to 5.2 min.", "r²SCAN relaxation in a fixed cell, 3 runs (spin-polarised, cell with vacuum): from 95 s (24 atoms, 77 k-points, 12 steps) to 3.6 min (36 atoms, 55 k-points, 6 steps) on 16 vCPUs, summing to 6.8 min.", "r²SCAN single point, 2 runs (spin-polarised): 5 s (12 atoms, 1,680 k-points) and 7 s (36 atoms, 112 k-points, cell with vacuum) on one H100 GPU.", "r²SCAN single point, 4 runs (spin-polarised): from 71 s (12 atoms, 1,600 k-points) to 3.2 min (24 atoms, 160 k-points, cell with vacuum) on 16 vCPUs (Intel Xeon), summing to 7.7 min.", "Together these used 5.3 vCPU-hours and 12 s of an H100.", "These runs were for 3 cuts of its faces together."]}}